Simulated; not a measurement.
{"formula": "Y3CuSnS7", "space_group": "P6_3", "property": "Raman spectrum", "method": {"name": "harmonic modes at Γ, from force constants, Born charges and Raman tensors by perturbation theory in r²SCAN, with Placzek's formula for a powder's areas at 532 nm and 300 K, off resonance", "program": "The DFT code, with our own scripts for the modes, their symmetries and their areas", "known_error": "In our tests on 40 insulators, half of 110 measured Raman lines were met within 1.4%, and nine in ten within 7%; the line of largest area was the one that is measured strongest in 8 of 10 crystals (whose spectra we took from memory), and no efficiency was set against a measured one."}, "notes": ["Strongest means of largest area. Widths aren't calculated, and a narrow line may stand taller.", "Only a few kinds of bond are examined in naming a mode's motion, so it may also stretch others.", "Copper's filled 3d levels lie too high in r²SCAN, which often makes the gap far too narrow, so the electrons' response may be several times too large.", "Stability away from Γ wasn't calculated.", "The values leave out spin–orbit coupling.", "The remaining notes are on the crystal's structure and ground state.", "r²SCAN puts Cu's and Ag's filled d levels too high, so such a compound's gap is typically 0.6 to 1.1 eV too narrow, and can close."], "caution": "Some of these results are doubtful; see the notes after them.", "values": {"lines_allowed_by_symmetry": 34, "strongest_line_cm-1": 348, "strongest_line_percent_of_area": 51, "strongest_line_efficiency_1e-9_per_cm_per_sr": 3300, "total_efficiency_1e-9_per_cm_per_sr": 6500, "lines": [{"frequency_cm-1": 45, "symmetry": "A", "area_percent_of_strongest": null, "kinetic_energy_and_motion": "Y 79%, S 20%"}, {"frequency_cm-1": 74, "symmetry": "A", "area_percent_of_strongest": 2, "kinetic_energy_and_motion": "Cu 86%"}, {"frequency_cm-1": 77, "symmetry": "E2", "area_percent_of_strongest": 2, "kinetic_energy_and_motion": "Y 39%, Sn 32%, S 26%"}, {"frequency_cm-1": 84, "symmetry": "E1", "area_percent_of_strongest": "<1", "kinetic_energy_and_motion": "Sn 41%, Y 32%, S 18%"}, {"frequency_cm-1": 87, "symmetry": "E2", "area_percent_of_strongest": "<1", "kinetic_energy_and_motion": "Y 45%, Sn 39%"}, {"frequency_cm-1": 98, "symmetry": "E1", "area_percent_of_strongest": "<1", "kinetic_energy_and_motion": "Y 62%, S 20%, Sn 16%"}, {"frequency_cm-1": 104, "symmetry": "E2", "area_percent_of_strongest": 2, "kinetic_energy_and_motion": "Cu 48%, S 35%, Y 17%"}, {"frequency_cm-1": 115, "symmetry": "E1", "area_percent_of_strongest": 3, "kinetic_energy_and_motion": "Y 43%, Cu 39%, S 17%"}, {"frequency_cm-1": 119, "symmetry": "E2", "area_percent_of_strongest": "<1", "kinetic_energy_and_motion": "Y 81%"}, {"frequency_cm-1": 123, "symmetry": "E2", "area_percent_of_strongest": "<1", "kinetic_energy_and_motion": "Y 61%, S 24%"}, {"frequency_cm-1": 127, "symmetry": "A", "area_percent_of_strongest": 4, "kinetic_energy_and_motion": "Sn 42%, S 28%, Y 28%"}, {"frequency_cm-1": 138, "symmetry": "E1", "area_percent_of_strongest": 6, "kinetic_energy_and_motion": "Y 70%, S 23%"}, {"frequency_cm-1": 176, "symmetry": "A", "area_percent_of_strongest": "<1", "kinetic_energy_and_motion": "S 71%, Y 26%"}, {"frequency_cm-1": 186, "symmetry": "A", "area_percent_of_strongest": 3, "kinetic_energy_and_motion": "S 51%, Y 47%"}, {"frequency_cm-1": 193, "symmetry": "E1", "area_percent_of_strongest": 12, "kinetic_energy_and_motion": "S 87%"}, {"frequency_cm-1": 193, "symmetry": "E2", "area_percent_of_strongest": 3, "kinetic_energy_and_motion": "S 75%, Y 24%"}, {"frequency_cm-1": 206, "symmetry": "E1", "area_percent_of_strongest": 6, "kinetic_energy_and_motion": "S 87%"}, {"frequency_cm-1": 206, "symmetry": "A", "area_percent_of_strongest": 4, "kinetic_energy_and_motion": "S 78%"}, {"frequency_cm-1": 210, "symmetry": "E2", "area_percent_of_strongest": 5, "kinetic_energy_and_motion": "S 91%"}, {"frequency_cm-1": 213, "symmetry": "A", "area_percent_of_strongest": 6, "kinetic_energy_and_motion": "S 54%, Y 44%"}, {"frequency_cm-1": 217, "symmetry": "E1", "area_percent_of_strongest": 7, "kinetic_energy_and_motion": "S 82%, Y 17%"}, {"frequency_cm-1": 231, "symmetry": "E1", "area_percent_of_strongest": 1, "kinetic_energy_and_motion": "S 81%, Y 16%"}, {"frequency_cm-1": 232, "symmetry": "E2", "area_percent_of_strongest": 2, "kinetic_energy_and_motion": "S 84%"}, {"frequency_cm-1": 235, "symmetry": "E2", "area_percent_of_strongest": 2, "kinetic_energy_and_motion": "S 92%"}, {"frequency_cm-1": 247, "symmetry": "A", "area_percent_of_strongest": "<1", "kinetic_energy_and_motion": "S 82%, Y 18%"}, {"frequency_cm-1": 268, "symmetry": "E2", "area_percent_of_strongest": 1, "kinetic_energy_and_motion": "S 91%"}, {"frequency_cm-1": 281, "symmetry": "E1", "area_percent_of_strongest": "<1", "kinetic_energy_and_motion": "S 95%"}, {"frequency_cm-1": 325, "symmetry": "A", "area_percent_of_strongest": 3, "kinetic_energy_and_motion": "S 98%; stretches Cu–S"}, {"frequency_cm-1": 330, "symmetry": "E2", "area_percent_of_strongest": 2, "kinetic_energy_and_motion": "S 74%, Cu 24%; stretches Cu–S"}, {"frequency_cm-1": 331, "symmetry": "E1", "area_percent_of_strongest": "<1", "kinetic_energy_and_motion": "S 73%, Cu 26%; stretches Cu–S"}, {"frequency_cm-1": 348, "symmetry": "A", "area_percent_of_strongest": 100, "kinetic_energy_and_motion": "S 99%"}, {"frequency_cm-1": 361, "symmetry": "E1", "area_percent_of_strongest": 6, "kinetic_energy_and_motion": "S 85%"}, {"frequency_cm-1": 369, "symmetry": "E2", "area_percent_of_strongest": 5, "kinetic_energy_and_motion": "S 81%, Sn 16%"}, {"frequency_cm-1": 388, "symmetry": "A", "area_percent_of_strongest": 5, "kinetic_energy_and_motion": "S 82%, Sn 18%"}], "optical_modes_by_where_symmetry_allows_them": {"Raman": "12E2", "Raman and infrared": "11A + 11E1", "neither Raman nor infrared": "12B"}, "mean_electronic_permittivity": 7.07}, "structure": {"cell": {"a": 9.736, "c": 6.259}, "sites": [["Y", "6c", 0.1526, 0.3602, 0], ["Cu", "2a", 0, 0, 0.3847], ["Sn", "2b", "1/3", "2/3", 0.5648], ["S", "2b", "1/3", "2/3", 0.184], ["S", "6c", 0.0831, 0.5612, 0.7449], ["S", "6c", 0.1161, 0.2607, 0.4173]], "relaxed_in": "r²SCAN", "starting_structure": "a calculated one from the Materials Project"}, "ground_state": {"method": "r²SCAN", "program": "dft", "energy_above_hull_meV_per_atom": 15, "magnetic_order": "none"}, "notes_on_the_results": {"notes": ["Its lines under 50 cm⁻¹ aren't counted among the strongest, in the shares or in the efficiencies. They lie close to the laser's own line, and their areas go nearly as the inverse square of an unsure frequency. As calculated, and in percent of the strongest line above 50 cm⁻¹, the area is 2 at 45 cm⁻¹.", "In the vibration at 348 cm⁻¹, with the largest move of an atom taken as 0.1 Å, the first-order changes of length include +0.07 to +0.10 Å for Sn–S (2.38 to 2.40 Å long) and −0.04 to 0.00 Å for Y–S (2.72 to 3.16 Å long, and changing most at 2.84).", "For the three strongest lines above 50 cm⁻¹, the sites with at least 15% of the kinetic energy are: S2 (57%) and S1 (41%) in the A line at 348 cm⁻¹; S2 (63%) and S3 (21%) in the E1 line at 193 cm⁻¹; S2 (37%), S3 (34%) and Y (17%) in the E1 line at 217 cm⁻¹. An element's sites are numbered in the structure's order.", "With a least direct gap of only 1.84 eV in r²SCAN, the Raman strengths are rough, and in our test a gap of 1.2 eV gave ZnO the wrong strongest line. They grow fast as a gap narrows, so any error in the gap shows in them, and a laser of 2.33 eV that is near the real gap, or above it, gives other strengths, by resonance.", "Polar modes are given at their transverse frequencies, with only the Raman area that is scattered within about 15 cm⁻¹ of those. Their longitudinal and oblique waves scatter at other frequencies, up to 397 cm⁻¹, and are left out of the lines, the total and the shares."]}, "run_times": {"this_property": ["r²SCAN DFPT Γ-point phonons, permittivity and Born charges with their ground state (24 atoms, 45 k-points, further k-points of its own for the field's response): 2.2 min on 16 vCPUs (AMD EPYC).", "r²SCAN DFPT Raman tensors and χ⁽²⁾ with their ground state (24 atoms, 36 k-points, further k-points of its own for the field's response): 3.9 min on 16 vCPUs (AMD EPYC).", "Together these used 97 vCPU-minutes."]}}